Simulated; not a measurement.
{"formula": "RbSbF6", "space_group": "R-3", "property": "band gap under pressure", "method": {"name": "r²SCAN, from cells of slightly less and more volume with the shape and atoms relaxed, at 0 K", "program": "dft", "known_error": "In our tests of r²SCAN on nine mostly stiff crystals without moments, the gap's dE/d ln V was on average 1.0 eV from the measured one and its dE/dP 7 meV per GPa, though a soft crystal's error per GPa can be many times that."}, "notes": ["The slopes leave out spin–orbit coupling, which can change them.", "The remaining notes are on the crystal's structure and ground state.", "The gap of a halide in r²SCAN is typically 25 to 35% too narrow, by our tests."], "caution": "Some of these results are doubtful; see the notes after them.", "values": {"gap_slope_with_pressure_meV_per_GPa": 34.9, "gap_slope_with_log_volume_eV": -0.6, "least_direct_gap_slope_with_log_volume_eV": -1.34, "hydrostatic_bulk_modulus_GPa": 17.3}, "structure": {"cell": {"a": 7.616, "c": 7.703}, "sites": [["Rb", "3a", 0, 0, 0], ["Sb", "3b", 0, 0, 0.5], ["F", "18f", 0.0585, 0.2236, 0.6454]], "relaxed_in": "r²SCAN", "starting_structure": "a calculated one from the Materials Project"}, "ground_state": {"method": "r²SCAN", "program": "dft", "energy_above_hull_meV_per_atom": 0, "band_gap_eV": 6.27, "band_gap_with_spin_orbit_eV": 6.28, "magnetic_order": "none"}, "notes_on_the_results": {"notes": ["With 2% less and more volume (steps of 0.02 in ln V), and the shape and atoms relaxed, the pressure changes by +0.38 and −0.31 GPa, which is a bulk modulus of 17.3 GPa. Each 1% of volume changes a by 0.31% and c by 0.39%.", "The r²SCAN gap changes by +11 meV when squeezed and by −14 meV when stretched, so dE/d ln V is −0.60 eV and dE/dP is 34.9 meV per GPa.", "The least direct gap changes by +30 meV when squeezed and by −23 meV when stretched, so its dE/d ln V is −1.34 eV and its dE/dP is 77.3 meV per GPa.", "A slope of under 1 eV in the volume is within the method's error, so even its sign is unsure."]}, "run_times": {"this_property": ["r²SCAN relaxation in a fixed cell, 5 runs (8 atoms, 320 k-points): from 5 s (1 step) to 8 s (2 steps) on 16 vCPUs (AMD EPYC), summing to 35 s.", "r²SCAN single point with band energies, 3 runs (8 atoms, 81 k-points): from 7 s (bands at 33 k-points) to 8 s (bands at 32 k-points) on 4 vCPUs (AMD EPYC), summing to 23 s.", "Together these used 11 vCPU-minutes."]}}